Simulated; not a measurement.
{"formula": "Cu3Ga", "space_group": "Imm2", "property": "Bader charges", "method": {"name": "r²SCAN, with Bader's analysis of the density", "program": "our DFT code", "known_error": "In our tests on over 100 crystals, our DFT code's and VASP's mean charges of an element differed by 0.01 e in the median, and by about 0.3 e at most, in perchlorates, where our DFT code's match a calculation with all the electrons."}, "notes": ["A Bader charge is not an oxidation state: in a salt it's usually smaller, and in an alloy it also counts how the atoms share the space.", "Our own script averages the atoms' charges, and gives any maximum of the density on a bond between two like atoms of a non-metal or metalloid to those atoms.", "Electrons between the atoms, as in an electride, count as an atom's unless the density has a maximum there."], "caution": "The crystal's structure or ground state is in some doubt; see the notes after the results.", "values": {"mean_charges_e": {"Cu": -0.07, "Ga": 0.2}, "mean_basin_volumes_Å3": {"Cu": 12.0, "Ga": 12.9}}, "structure": {"cell": {"a": 2.728, "b": 8.307, "c": 4.309}, "sites": [["Cu", "2a", 0, 0, 0], ["Cu", "4d", 0, 0.2506, 0.3684], ["Ga", "2b", 0, 0.5, 0.9972]], "relaxed_in": "r²SCAN", "starting_structure": "a calculated one from the Alexandria database"}, "ground_state": {"method": "r²SCAN", "program": "our DFT code", "energy_above_hull_meV_per_atom": 32, "magnetic_order": "none"}, "notes_on_the_results": {"notes": ["The remaining notes are on the crystal's structure and ground state.", "The crystal lies 32 meV per atom above another structure of this formula, one built by analogy with a form of Cu₃Al, in space group Pmmn."]}, "run_times": {"this_property": ["Our DFT code, r²SCAN single point with Bader charges (4 atoms, 4,096 k-points): 23 s on 4 vCPUs (AMD EPYC)."]}}